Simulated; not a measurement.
{"formula": "Si7C", "space_group": "P-43m", "property": "surface energy and work function", "of": {"face": "(1 0 0)", "termination": "half a plane of Si, with 2 Si at 1.42 Å and SiC at 2.59 Å beneath it as cut"}, "method": {"name": "r²SCAN on a slab", "program": "dft", "known_error": "In our r²SCAN tests, work functions were 0.2 eV too low on average and up to 0.7 (37 faces of 16 crystals), and five elements' mean surface energies within 21% of measurement; compounds' are untested."}, "notes": ["The surface stress is rough: in our test on one face of a metal, it went from 0.8 to 1.9 N/m with the mesh and the thickness.", "The cut leaves half of one plane on each side, and a face that ends in a whole plane can have very different values.", "The cut breaks 15.0 Si–Si (2.32 Å) bonds per nm², for the two new faces together.", "The slab is bare and stoichiometric. A learned potential (PET-OMat) chose its cut and starting positions, from which r²SCAN relaxed it. A reconstruction may have been missed, and no other thickness was tried."], "caution": "Some of these results are doubtful; see the notes after them.", "values": {"surface_energy_J_per_m2": 1.34, "work_function_eV": null, "tensile_surface_stress_averaged_over_directions_N_per_m": 2.4, "outer_atoms_move_out_from_slab_middle_A": {"Si": {"least": -0.68, "greatest": -0.1}}}, "structure": {"cell": {"a": 5.172}, "sites": [["Si", "3c", 0, 0.5, 0.5], ["Si", "4e", 0.2249, 0.2249, 0.2249], ["C", "1a", 0, 0, 0]], "relaxed_in": "r²SCAN", "starting_structure": "an ordered model of a disordered alloy, made by putting other elements into a structure from the Materials Project or the Crystallography Open Database and relaxing it with the learned potential PET-OMat", "slab": {"atoms": 48, "thickness_A": 15.5, "surface_cell": {"a": 5.17, "b": 10.34, "gamma": 90.0}}}, "ground_state": {"method": "r²SCAN", "program": "dft", "energy_above_hull_meV_per_atom": 261, "magnetic_order": "none"}, "notes_on_the_results": {"notes": ["The crystal has next to no gap, but the slab has one of 0.38 eV, and its Fermi level is taken at the middle of that. So its levels are unreliable, and aren't given as values.", "Relaxing forms new Si–Si bonds of 2.40 Å in place of severed ones.", "It moves Si atoms by up to 1.3 Å, so the values are of a face that has rearranged, and may no longer end as it was cut.", "Another cut of this face gives 1.44 J/m², as the mean of its two sides."]}, "run_times": {"this_property": ["The learned potential PET-OMat, first guess at the structure, which DFT may not use (8 atoms): 11 s on 4 vCPUs (AMD EPYC).", "The learned potential PET-OMat, screening and relaxations of candidate slabs, 4 runs (at most 112 atoms): from 61 s (1 face) to 4.6 min (9 faces) on 16 vCPUs, summing to 7.9 min.", "r²SCAN relaxation in a fixed cell, 6 runs (cell with vacuum): from 17 s (24 atoms, 35 k-points, 7 steps) to 2.0 min (80 atoms, 14 k-points, 8 steps) on 16 vCPUs (AMD EPYC), summing to 5.2 min.", "r²SCAN single point, 9 runs: from 19 s (16 atoms, 858 k-points) to 98 s (80 atoms, 33 k-points, cell with vacuum) on 16 vCPUs (AMD EPYC), summing to 6.3 min.", "r²SCAN single point, 3 runs (8 atoms): from 14 s (1,573 k-points) to 39 s (1,595 k-points) on 4 vCPUs (AMD EPYC), summing to 90 s.", "r²SCAN single point with band energies, 4 runs (cell with vacuum): from 46 s (24 atoms, 121 k-points, bands at 38 k-points) to 77 s (48 atoms, 48 k-points, bands at 14 k-points) on 16 vCPUs (AMD EPYC), summing to 4.3 min.", "Together these used 6.5 vCPU-hours.", "These runs were for 6 cuts of its faces together."]}}